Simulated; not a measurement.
{"formula": "Ti2VAl3", "space_group": "Cmmm", "property": "magnetic ordering temperature, exchange couplings and magnons", "method": {"name": "r²SCAN linear response, with a classical Monte Carlo", "program": "The DFT code and UppASD 6.0.2"}, "notes": ["The spins are turned slightly, with all the electrons free to relax, and the energy is mapped on E = −Σ J e·e over pairs of unit vectors, so a positive J favours parallel spins.", "The Curie–Weiss temperature is much rougher than an ordering temperature, and can have the wrong sign where couplings compete.", "A coupling's neighbours are the number of such pairs that an atom of its first site has, on average.", "The remaining notes are on the crystal's structure and ground state.", "r²SCAN can give a metal moments that are too large, or that the real one lacks, and can choose the wrong order."], "caution": "Some of these results are doubtful; see the notes after them.", "structure": {"cell": {"a": 3.957, "b": 11.754, "c": 4.031}, "sites": [["Ti", "4i", 0, 0.3378, 0], ["V", "2a", 0, 0, 0], ["Al", "2c", 0.5, 0, 0.5], ["Al", "4j", 0, 0.1657, 0.5]], "relaxed_in": "r²SCAN", "starting_structure": "a calculated one from the Alexandria database"}, "values": {"neel_temperature_K": 732, "mean_field_temperature_K": 874, "curie_weiss_temperature_K": -331, "model_keeps_the_order": true, "magnon_bandwidth_meV": 488, "fastest_magnon_speed_km_per_s": 250, "mean_spins_with_what_they_induce_μB": {"V": 1.04}, "chief_couplings": [{"pair": "V–V", "distance_Å": 3.96, "neighbours": 2, "spins": "parallel", "J_meV": 15.6}, {"pair": "V–V", "distance_Å": 4.03, "neighbours": 2, "spins": "opposed", "J_meV": -39.1}, {"pair": "V–V", "distance_Å": 5.65, "neighbours": 4, "spins": "opposed", "J_meV": -12.3}, {"pair": "V–V", "distance_Å": 6.2, "neighbours": 4, "spins": "opposed", "J_meV": -2.1}, {"pair": "V–V", "distance_Å": 7.4, "neighbours": 8, "spins": "parallel", "J_meV": 1.0}, {"pair": "V–V", "distance_Å": 7.91, "neighbours": 2, "spins": "parallel", "J_meV": 3.0}]}, "ground_state": {"method": "r²SCAN", "program": "dft", "energy_above_hull_meV_per_atom": 7, "magnetic_order": "antiferromagnetic"}, "notes_on_the_results": {"notes": ["In this calculation it is a metal. The moment on Ti (0.72 μB) counts as induced, and not as a spin. Induced moments are by Hirshfeld's partitioning.", "All of one atom's couplings add up to: V +226 meV. In such a sum each counts as positive where it favours this order. The model fades them out between 12 and 24 Å, and each sum is of the faded ones, though the chief couplings are given whole. In the model, parallel spins lie 156 meV per spin above this order, with the structure held.", "In the model this order is stable against every small turn, so no spiral, canting or other order lies lower.", "Moments this small change their size as they turn, which the model leaves out, so the temperatures may be wrong by a factor of two or more.", "The magnons are from linear spin-wave theory without anisotropy. The long waves' speed in the slowest direction couldn't be settled. The higher magnons would be broadened by the electrons' spin flips. The model holds these small moments at a fixed size, so its magnons may be far off.", "The response is on a k-mesh of 648 points, with a smearing of 0.1 eV.", "A metal's distant couplings converge slowly. In our test on 142 metals of up to 16 atoms, by the force theorem, a k-mesh 1.5 times as fine, with the couplings faded out by 36 Å, changed the mean-field temperature by a median 1%. It changed those stiffnesses and magnon speeds that we would give as values by a median 3%, and one in ten by over 14%, and it reversed the order's stability against small turns in 9 of the metals."]}, "run_times": {"this_property": ["r²SCAN single point (12 atoms, 96 k-points, spin-polarised, light settings): 10 s on 4 vCPUs (AMD EPYC).", "r²SCAN single point with exchange couplings (12 atoms, 648 k-points, spin-polarised): 14 min on 8 vCPUs (Intel Xeon).", "UppASD, classical Heisenberg Monte Carlo temperature scan with the model's ground state and spin waves (2 spins and 626 couplings per cell, supercells of some thousands of spins): 4.7 min on 2 vCPUs (AMD EPYC).", "Together these used 2.1 vCPU-hours."]}}